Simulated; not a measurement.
{"formula": "InAlSe3", "space_group": "P6_1", "property": "spin–orbit splittings at the band edges", "method": {"name": "r²SCAN with spin–orbit coupling", "program": "dft", "known_error": "In our tests on 11 semiconductors with no atom heavier than tellurium, r²SCAN's split-off energies were typically 5% under the measured ones (in Carrier and Wei, arXiv:cond-mat/0403409), while its gaps are usually too narrow, and its spin splittings have had only one test against measurement (Sakano et al., arXiv:1205.3005)."}, "notes": ["The bands, and so the gap, were made self-consistent with spin–orbit coupling, with no atom moved.", "Coordinates of k are in the reciprocal axes of the conventional cell.", "The remaining notes are on the crystal's structure and ground state.", "The gap in r²SCAN+rVV10 is typically 20 to 30% too narrow, by our tests."], "values": {"r²SCAN_gap_without_the_coupling_eV": 2.16, "r²SCAN_gap_with_the_coupling_eV": 2.11, "valence_top_at": "near k = (0.02, 0.08, 0.38)", "conduction_bottom_at": "K", "valence_spin_splitting_meV": 34, "conduction_spin_splitting_meV": 0}, "structure": {"cell": {"a": 7.008, "c": 18.724}, "sites": [["In", "6a", 0.0043, 0.3356, 0], ["Al", "6a", 0.0166, 0.3305, 0.6376], ["Se", "6a", 0.0129, 0.7193, 0.0093], ["Se", "6a", 0.0243, 0.6469, 0.3495], ["Se", "6a", 0.0455, 0.3678, 0.1519]], "relaxed_in": "r²SCAN+rVV10", "starting_structure": "a calculated one from the Materials Project"}, "ground_state": {"method": "r²SCAN+rVV10", "program": "dft", "energy_above_hull_meV_per_atom": 0, "magnetic_order": "none"}, "notes_on_the_results": {"notes": ["Without the coupling, neither edge is a threefold level that lies clear of the other bands, so no split-off energy is given.", "Spins at the valence edge: the band's two branches lie 34 meV apart. The edge lies 0.107 Å⁻¹ from A, where time reversal makes them meet, and 20 meV higher than the band there. Near A they part by 2αk, with α of 0.39 eV Å along [0 0 1] and next to nothing across it. But the edge lies in a direction in which they part far less, so it has been moved by something else, and no linear coefficient describes it.", "Spins at the conduction edge: the band's two branches lie within 1 meV of each other. The edge is a valley away from the k-points at which time reversal makes them meet, so it has no linear coefficient."]}, "run_times": {"this_property": ["r²SCAN single point, 2 runs (30 atoms): 24 s (32 k-points) and 49 s (54 k-points) on 4 vCPUs.", "r²SCAN single point with band energies, 2 runs (30 atoms, 32 k-points): 93 s (bands at 37 k-points) and 3.3 min (bands at 32 k-points) on 4 vCPUs (Intel Xeon).", "r²SCAN+SOC single point with band energies (30 atoms, 32 k-points, with a search for the band edges over many further k-points): 3.2 min on 16 vCPUs (AMD EPYC).", "Together these used 76 vCPU-minutes."]}}